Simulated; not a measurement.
{"material": "Pd₂B on BP(110)", "family": "metallic compounds on III–V and II–VI semiconductors", "design": {"semiconductor": "BP", "face": "(110)", "contact": "Pd2B"}, "name": "Pd₂B on BP(110)", "semiconductor": "BP", "semiconductor_face": "(110)", "contact": "Pd2B", "contact_structure": "relaxed from COD 1511294", "contact_space_group": "Pnnm", "spin": "none, so any magnetic order is left out", "terminating_element": null, "segregated_element": null, "method": "Periodic cells of alternating semiconductor and contact, each with two interfaces and its own orientation of the contact, which takes the strain. The learned potential PET-MAD chose each cell's endings and arrangement. Our DFT code then relaxed all but the semiconductor's middle in r²SCAN (PAW, 480 eV). A barrier joins r²SCAN's Fermi level to the bulk's HSE06 band edges through the electrostatic potential in that middle, with spin–orbit coupling in the valence edge. It and the interface energy are means of the cell's two interfaces. The interface energy is against the bulk semiconductor and the strained contact, whose strain energy is the learned potential's, at the chemical potentials given, which are in the middle of any range that is left free, and against the pure element for any added atoms. That with no reservoir has each cell at the potentials that favour it least, of those that the two crystals allow. A relaxation has settled once its forces are under 0.12 eV/Å and the next step promises under 0.03 eV, or once they are under 0.35 eV/Å and two steps have gained under 0.03 eV.", "check_against_measurements": {"summary": "This method failed its comparison with measurements on such contacts. Against 47 published barriers of cleanly laid contacts on III–V crystals, nearly all pure metals and two on an antimony-covered face, it was 0.30 eV off (root mean square), and 0.19 eV too low on average. The difference between two contacts on one crystal was 0.22 eV off, which is worse than the 0.17 eV of predicting none, though the difference between two semiconductors under one metal did beat that. These compounds, the ordered alloys and interface energies are unchecked. So these values are this method's, and aren't known to be a real contact's.", "properties": {}}, "notes": ["every interface is clean and at 0 K; the search lets the outer 3 to 4 Å of each crystal mix, which for a reactive metal can take up most or all of the contact, as that may be only 11 Å thick", "the search is short and can miss the lowest arrangement, and the barriers have no image lowering or band bending", "the k-mesh is shifted to leave out the zone's centre, so states at a band's very edge aren't sampled; a negative barrier means that the Fermi level lies in the band, and its size is rough", "VASP supplied the band edges' small steps from the k-mesh to the true extrema, and the spin–orbit shift"], "electron_barrier_eV": 1.11, "hole_barrier_eV": 0.84, "hse06_band_gap_eV": 1.95, "interface_energy_J_per_m2": 1.28, "interface_energy_with_no_reservoir_J_per_m2": 1.73, "values_are": "means over the cells", "cells_without_a_result": 0, "barrier_standard_error_eV": 0.1, "barrier_standard_error_is": "from the 0.14 eV by which such a contact's cells usually scatter", "chemical_potentials_against_the_elements_eV": {"B": -0.43, "P": -0.54, "Pd": -0.21}, "cells": [{"contact_face": "(010)", "contact_strains_percent": [1.8, -3.8], "area_angstrom2": 29.0, "formula": "B30P25Pd20", "electron_barrier_eV": 1.1, "hole_barrier_eV": 0.84, "interface_energy_J_per_m2": 1.07, "k_mesh": [6, 6, 1], "largest_force_eV_per_angstrom": 0.057, "relaxation_settled": true, "thickest_mixed_layer_angstrom": 0.0, "contact_atoms": 28, "contact_atoms_over_3.6_angstrom_from_the_semiconductors": 19, "structure_from_the_learned_potential": {"lattice_angstrom": [[3.205, 4.532, 0.0], [-3.205, 4.532, 0.0], [1.592, -2.167, 32.262]], "species": ["Pd", "Pd", "B", "B", "Pd", "Pd", "Pd", "Pd", "P", "P", "P", "B", "B", "P", "B", "B", "P", "B", "P", "B", "P", "B", "P", "B", "P", "B", "P", "B", "P", "B", "P", "B", "P", "B", "P", "B", "P", "B", "P", "B", "P", "B", "P", "B", "P", "B", "P", "B", "P", "B", "B", "P", "P", "P", "P", "Pd", "Pd", "Pd", "Pd", "B", "B", "Pd", "Pd", "Pd", "Pd", "B", "B", "Pd", "Pd", "Pd", "Pd", "B", "B", "Pd", "Pd"], "cartesian_positions_angstrom": [[-1.598, 4.555, -13.659], [1.606, 4.693, -13.539], [-0.039, 3.481, -12.782], [0.044, 8.014, -12.781], [1.606, 2.345, -12.201], [-1.598, 2.462, -11.795], [0.219, 4.547, -10.894], [2.996, 4.549, -10.893], [-1.596, 5.717, -10.294], [-0.004, 7.935, -8.854], [0.014, 3.403, -8.853], [-1.597, 2.375, -8.741], [1.607, 2.276, -8.722], [1.606, 5.658, -7.269], [0.01, 0.008, -7.226], [-0.002, 4.539, -7.226], [-1.598, 5.664, -7.172], [1.606, 2.268, -5.591], [0.001, 7.934, -5.617], [-1.599, 2.267, -5.623], [0.005, 3.401, -5.617], [0.0, 0.0, -4.006], [-1.602, 5.665, -4.006], [0.0, 4.532, -4.006], [1.602, 5.665, -4.006], [1.602, 2.266, -2.403], [0.0, 7.931, -2.403], [1.602, 6.798, -2.403], [0.0, 3.399, -2.403], [3.205, 4.532, -0.801], [-1.602, 5.665, -0.801], [0.0, 4.532, -0.801], [1.602, 5.665, -0.801], [1.602, 2.266, 0.801], [0.0, 7.931, 0.801], [-1.602, 2.266, 0.801], [0.0, 3.399, 0.801], [0.0, 0.0, 2.403], [-1.602, 5.665, 2.403], [0.0, 4.532, 2.403], [1.602, 5.665, 2.403], [1.602, 2.266, 4.006], [0.0, 7.931, 4.006], [1.602, 6.798, 4.006], [0.0, 3.399, 4.006], [-0.002, 0.005, 5.617], [-1.605, 5.659, 5.603], [-0.002, 4.537, 5.617], [1.6, 5.659, 5.602], [-1.607, 2.271, 7.172], [1.597, 2.272, 7.172], [-0.004, 7.926, 7.218], [-0.004, 3.394, 7.218], [-1.609, 5.867, 8.868], [1.595, 5.867, 8.868], [-0.006, 4.364, 9.449], [-0.006, 8.896, 9.45], [1.596, 2.472, 10.839], [-1.608, 2.472, 10.839], [-0.006, 8.147, 11.607], [-0.006, 3.618, 11.606], [-1.608, 4.701, 12.427], [1.598, 4.701, 12.427], [-0.006, 6.981, 13.402], [-0.006, 2.442, 13.395], [-1.611, 5.867, 14.228], [1.596, 5.867, 14.228], [-0.007, 0.23, 15.07], [-0.006, 4.753, 15.047], [1.6, 2.491, 16.021], [-1.612, 2.49, 16.022], [-0.006, 8.114, 16.862], [-0.006, 3.614, 16.847], [1.606, 4.729, 17.646], [-1.617, 4.73, 17.645]]}, "structure_relaxed_in_r2scan": {"lattice_angstrom": [[3.205, 4.532, 0.0], [-3.205, 4.532, 0.0], [1.595, -2.177, 32.325]], "species": ["Pd", "Pd", "B", "B", "Pd", "Pd", "Pd", "Pd", "P", "P", "P", "B", "B", "P", "B", "B", "P", "B", "P", "B", "P", "B", "P", "B", "P", "B", "P", "B", "P", "B", "P", "B", "P", "B", "P", "B", "P", "B", "P", "B", "P", "B", "P", "B", "P", "B", "P", "B", "P", "B", "B", "P", "P", "P", "P", "Pd", "Pd", "Pd", "Pd", "B", "B", "Pd", "Pd", "Pd", "Pd", "B", "B", "Pd", "Pd", "Pd", "Pd", "B", "B", "Pd", "Pd"], "cartesian_positions_angstrom": [[-1.6, 4.575, -13.704], [1.604, 4.714, -13.568], [-0.039, 3.513, -12.799], [0.043, 8.046, -12.8], [1.604, 2.35, -12.232], [-1.601, 2.451, -11.878], [0.187, 4.561, -10.919], [3.021, 4.562, -10.919], [-1.6, 5.76, -10.312], [-0.003, 7.944, -8.849], [0.007, 3.412, -8.849], [-1.6, 2.393, -8.7], [1.604, 2.289, -8.718], [1.604, 5.653, -7.252], [0.006, 0.004, -7.216], [-0.003, 4.536, -7.216], [-1.6, 5.659, -7.172], [1.604, 2.266, -5.591], [-0.002, 7.931, -5.614], [-1.601, 2.268, -5.619], [0.004, 3.399, -5.614], [0.0, 0.0, -4.006], [-1.602, 5.665, -4.006], [0.0, 4.532, -4.006], [1.602, 5.665, -4.006], [1.602, 2.266, -2.403], [0.0, 7.931, -2.403], [1.602, 6.798, -2.403], [0.0, 3.399, -2.403], [3.205, 4.532, -0.801], [-1.602, 5.665, -0.801], [0.0, 4.532, -0.801], [1.602, 5.665, -0.801], [1.602, 2.266, 0.801], [0.0, 7.931, 0.801], [-1.602, 2.266, 0.801], [0.0, 3.399, 0.801], [0.0, 0.0, 2.403], [-1.602, 5.665, 2.403], [0.0, 4.532, 2.403], [1.602, 5.665, 2.403], [1.602, 2.266, 4.006], [0.0, 7.931, 4.006], [1.602, 6.798, 4.006], [0.0, 3.399, 4.006], [-0.001, 0.0, 5.615], [-1.605, 5.656, 5.597], [-0.001, 4.534, 5.614], [1.603, 5.656, 5.596], [-1.604, 2.28, 7.163], [1.6, 2.28, 7.163], [-0.002, 7.928, 7.212], [-0.002, 3.4, 7.211], [-1.608, 5.902, 8.862], [1.603, 5.902, 8.862], [-0.002, 4.401, 9.435], [-0.002, 8.927, 9.433], [1.604, 2.51, 10.825], [-1.611, 2.51, 10.825], [-0.004, 8.187, 11.622], [-0.004, 3.653, 11.613], [-1.606, 4.68, 12.488], [1.597, 4.68, 12.488], [-0.004, 6.955, 13.376], [-0.004, 2.394, 13.352], [-1.61, 5.882, 14.258], [1.601, 5.883, 14.258], [-0.005, 0.278, 15.152], [-0.005, 4.76, 15.061], [1.603, 2.525, 16.028], [-1.613, 2.525, 16.029], [-0.005, 8.112, 16.91], [-0.005, 3.636, 16.858], [1.602, 4.735, 17.694], [-1.612, 4.735, 17.694]]}}, {"contact_face": "(010)", "contact_strains_percent": [1.8, -3.8], "area_angstrom2": 43.6, "formula": "B47P36Pd30", "electron_barrier_eV": 1.12, "hole_barrier_eV": 0.83, "interface_energy_J_per_m2": 1.49, "rough_electron_barriers_at_the_semiconductors_upper_and_lower_faces_from_the_field_in_its_middle_eV": [1.22, 1.01], "k_mesh": [6, 4, 1], "largest_force_eV_per_angstrom": 0.087, "relaxation_settled": true, "thickest_mixed_layer_angstrom": 0.0, "contact_atoms": 42, "contact_atoms_over_3.6_angstrom_from_the_semiconductors": 25, "structure_from_the_learned_potential": {"lattice_angstrom": [[3.205, 4.532, 0.0], [-6.409, 4.532, 0.0], [3.043, -0.235, 31.976]], "species": ["Pd", "Pd", "Pd", "B", "B", "B", "Pd", "Pd", "Pd", "Pd", "Pd", "Pd", "P", "P", "B", "P", "B", "P", "P", "B", "P", "B", "B", "B", "P", "B", "P", "B", "P", "B", "P", "B", "P", "B", "P", "B", "P", "B", "P", "B", "P", "B", "P", "B", "P", "B", "P", "B", "P", "B", "P", "B", "P", "B", "P", "B", "P", "B", "P", "B", "P", "B", "P", "B", "P", "B", "P", "B", "P", "B", "P", "B", "B", "P", "B", "P", "P", "B", "B", "P", "B", "P", "P", "Pd", "Pd", "Pd", "Pd", "Pd", "Pd", "B", "B", "B", "Pd", "Pd", "Pd", "Pd", "Pd", "Pd", "B", "B", "B", "Pd", "Pd", "Pd", "Pd", "Pd", "Pd", "B", "B", "B", "Pd", "Pd", "Pd"], "cartesian_positions_angstrom": [[-1.302, 5.383, -12.993], [-0.177, 2.128, -12.835], [-5.559, 3.783, -12.782], [-1.632, 3.5, -12.132], [-2.708, 6.446, -11.972], [2.258, 4.855, -11.755], [-4.242, 7.335, -10.996], [-3.105, 4.592, -10.986], [-1.997, 1.937, -10.801], [-0.159, 4.23, -10.839], [-5.867, 5.143, -10.324], [-1.578, 6.554, -9.51], [-3.115, 3.485, -8.889], [-3.248, 7.965, -8.809], [1.582, 2.314, -8.754], [0.014, 3.388, -8.732], [-1.585, 2.358, -8.67], [-4.797, 5.656, -7.233], [-1.605, 5.659, -7.248], [-3.214, 4.538, -7.219], [1.608, 5.654, -7.204], [0.017, 0.006, -7.181], [0.003, 4.564, -7.183], [-1.603, 6.802, -5.631], [-3.201, 3.398, -5.62], [1.61, 2.262, -5.614], [-3.202, 7.928, -5.603], [-1.596, 2.27, -5.602], [0.005, 3.402, -5.601], [-3.205, 4.532, -4.006], [-1.602, 5.665, -4.006], [0.0, 0.0, -4.006], [-4.807, 5.665, -4.006], [0.0, 4.532, -4.006], [-1.602, 1.133, -4.006], [-1.602, 6.798, -2.403], [-3.205, 3.399, -2.403], [1.602, 2.266, -2.403], [-3.205, 7.931, -2.403], [-1.602, 2.266, -2.403], [0.0, 3.399, -2.403], [-3.205, 4.532, -0.801], [-1.602, 5.665, -0.801], [0.0, 0.0, -0.801], [-4.807, 5.665, -0.801], [0.0, 4.532, -0.801], [-1.602, 1.133, -0.801], [-1.602, 6.798, 0.801], [-3.205, 3.399, 0.801], [1.602, 2.266, 0.801], [-3.205, 7.931, 0.801], [-1.602, 2.266, 0.801], [0.0, 3.399, 0.801], [-3.205, 4.532, 2.403], [-1.602, 5.665, 2.403], [0.0, 0.0, 2.403], [-4.807, 5.665, 2.403], [0.0, 4.532, 2.403], [-1.602, 1.133, 2.403], [-1.602, 6.798, 4.006], [-3.205, 3.399, 4.006], [1.602, 2.266, 4.006], [-3.205, 7.931, 4.006], [-1.602, 2.266, 4.006], [0.0, 3.399, 4.006], [-3.204, 4.528, 5.618], [-1.604, 5.664, 5.61], [-0.004, 0.001, 5.603], [-4.808, 5.662, 5.616], [-0.003, 4.528, 5.606], [-1.608, 1.135, 5.62], [-1.613, 6.819, 7.19], [1.601, 2.277, 7.214], [-0.002, 3.374, 7.212], [-1.61, 2.29, 7.219], [-3.212, 7.915, 7.204], [-3.21, 3.392, 7.245], [-0.003, 4.613, 8.658], [-0.01, 0.073, 8.676], [-4.814, 5.644, 8.811], [-3.222, 4.578, 8.776], [-1.596, 5.658, 8.794], [-1.609, 1.133, 8.851], [-1.129, 7.228, 10.476], [0.136, 4.368, 10.774], [-3.538, 8.594, 10.778], [-4.939, 6.336, 11.025], [-1.543, 2.116, 11.051], [-2.704, 4.857, 11.014], [-2.707, 6.889, 11.815], [-1.329, 3.936, 12.194], [-0.106, 1.016, 12.208], [-5.149, 4.148, 12.982], [-0.99, 5.841, 13.02], [0.096, 2.822, 13.213], [1.769, 5.05, 13.819], [-2.5, 3.529, 13.931], [-3.622, 6.522, 13.741], [0.195, 6.175, 14.727], [-4.064, 4.659, 14.742], [1.397, 3.214, 14.804], [0.793, 1.289, 15.535], [-0.261, 4.328, 15.634], [-1.42, 7.296, 15.57], [-1.885, 2.055, 16.506], [-3.018, 5.032, 16.559], [2.405, 3.552, 16.585], [-0.228, 0.936, 17.309], [-1.426, 3.916, 17.403], [-2.445, 6.911, 17.385], [0.202, 2.807, 18.2], [-0.889, 5.785, 18.237], [-5.202, 4.252, 18.341]]}, "structure_relaxed_in_r2scan": {"lattice_angstrom": [[3.205, 4.532, 0.0], [-6.409, 4.532, 0.0], [3.069, -0.247, 31.94]], "species": ["Pd", "Pd", "Pd", "B", "B", "B", "Pd", "Pd", "Pd", "Pd", "Pd", "Pd", "P", "P", "B", "P", "B", "P", "P", "B", "P", "B", "B", "B", "P", "B", "P", "B", "P", "B", "P", "B", "P", "B", "P", "B", "P", "B", "P", "B", "P", "B", "P", "B", "P", "B", "P", "B", "P", "B", "P", "B", "P", "B", "P", "B", "P", "B", "P", "B", "P", "B", "P", "B", "P", "B", "P", "B", "P", "B", "P", "B", "B", "P", "B", "P", "P", "B", "B", "P", "B", "P", "P", "Pd", "Pd", "Pd", "Pd", "Pd", "Pd", "B", "B", "B", "Pd", "Pd", "Pd", "Pd", "Pd", "Pd", "B", "B", "B", "Pd", "Pd", "Pd", "Pd", "Pd", "Pd", "B", "B", "B", "Pd", "Pd", "Pd"], "cartesian_positions_angstrom": [[-1.364, 5.359, -13.035], [-0.254, 2.153, -12.854], [-5.611, 3.778, -12.824], [-1.663, 3.534, -12.058], [-2.734, 6.45, -11.975], [2.317, 4.894, -11.766], [-4.221, 7.376, -10.947], [-3.123, 4.631, -10.936], [-2.001, 1.927, -10.778], [-0.147, 4.242, -10.853], [-5.865, 5.165, -10.31], [-1.593, 6.564, -9.449], [-3.096, 3.482, -8.875], [-3.268, 7.975, -8.791], [1.579, 2.298, -8.74], [0.015, 3.377, -8.754], [-1.584, 2.354, -8.669], [-4.794, 5.659, -7.213], [-1.6, 5.659, -7.246], [-3.214, 4.536, -7.213], [1.604, 5.652, -7.201], [0.021, 0.003, -7.176], [0.004, 4.562, -7.195], [-1.602, 6.8, -5.634], [-3.201, 3.392, -5.612], [1.608, 2.264, -5.608], [-3.201, 7.926, -5.596], [-1.598, 2.267, -5.602], [0.004, 3.402, -5.607], [-3.205, 4.532, -4.006], [-1.602, 5.665, -4.006], [0.0, 0.0, -4.006], [-4.807, 5.665, -4.006], [0.0, 4.532, -4.006], [-1.602, 1.133, -4.006], [-1.602, 6.798, -2.403], [-3.205, 3.399, -2.403], [1.602, 2.266, -2.403], [-3.205, 7.931, -2.403], [-1.602, 2.266, -2.403], [0.0, 3.399, -2.403], [-3.205, 4.532, -0.801], [-1.602, 5.665, -0.801], [0.0, 0.0, -0.801], [-4.807, 5.665, -0.801], [0.0, 4.532, -0.801], [-1.602, 1.133, -0.801], [-1.602, 6.798, 0.801], [-3.205, 3.399, 0.801], [1.602, 2.266, 0.801], [-3.205, 7.931, 0.801], [-1.602, 2.266, 0.801], [0.0, 3.399, 0.801], [-3.205, 4.532, 2.403], [-1.602, 5.665, 2.403], [0.0, 0.0, 2.403], [-4.807, 5.665, 2.403], [0.0, 4.532, 2.403], [-1.602, 1.133, 2.403], [-1.602, 6.798, 4.006], [-3.205, 3.399, 4.006], [1.602, 2.266, 4.006], [-3.205, 7.931, 4.006], [-1.602, 2.266, 4.006], [0.0, 3.399, 4.006], [-3.203, 4.529, 5.618], [-1.603, 5.663, 5.609], [-0.005, 0.004, 5.605], [-4.804, 5.662, 5.619], [-0.005, 4.529, 5.609], [-1.608, 1.131, 5.624], [-1.607, 6.824, 7.186], [1.605, 2.281, 7.21], [0.001, 3.372, 7.211], [-1.614, 2.292, 7.21], [-3.207, 7.915, 7.199], [-3.207, 3.397, 7.237], [-0.003, 4.612, 8.657], [-0.001, 0.089, 8.658], [-4.81, 5.656, 8.811], [-3.223, 4.573, 8.768], [-1.596, 5.655, 8.778], [-1.604, 1.127, 8.842], [-1.099, 7.235, 10.461], [0.191, 4.382, 10.783], [-3.525, 8.576, 10.743], [-4.948, 6.373, 11.02], [-1.576, 2.161, 11.028], [-2.718, 4.894, 10.988], [-2.663, 6.913, 11.792], [-1.318, 3.937, 12.123], [-0.123, 1.054, 12.105], [-5.2, 4.184, 12.971], [-1.018, 5.829, 13.007], [0.038, 2.796, 13.25], [1.695, 5.027, 13.687], [-2.556, 3.508, 13.819], [-3.639, 6.516, 13.685], [0.186, 6.18, 14.693], [-4.067, 4.664, 14.694], [1.424, 3.225, 14.754], [0.828, 1.307, 15.542], [-0.2, 4.358, 15.666], [-1.394, 7.32, 15.562], [-1.819, 2.076, 16.413], [-2.986, 5.049, 16.498], [2.431, 3.566, 16.534], [-0.188, 0.931, 17.306], [-1.422, 3.906, 17.37], [-2.44, 6.909, 17.364], [0.16, 2.778, 18.26], [-0.935, 5.76, 18.273], [-5.221, 4.223, 18.366]]}}], "notes_on_the_results": {"notes": ["the search could add or remove atoms at the chemical potentials given, as if from a reservoir, and the interface energy includes what that gained; had the two crystals been their only source, with pure elements left over, the same cells would give 1.73 J/m², or less if those elements reacted in turn"]}, "run_times": ["structure search with the learned potential PET-MAD, 2 runs (75 to 113 atoms): 479 to 1,069 s each on 16 vCPUs (AMD EPYC).", "r²SCAN relaxation in our DFT code, 2 runs (75 to 113 atoms): 47 to 85 s each on 16 vCPUs (AMD EPYC).", "r²SCAN single point in our DFT code (75 atoms): 124 s on 16 vCPUs (AMD EPYC).", "r²SCAN single point in our DFT code (113 atoms): 127 s on 16 vCPUs (Intel Xeon)."]}